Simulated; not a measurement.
{"formula": "Hf4BN3", "space_group": "Pm-3m", "property": "electric field gradients and quadrupole couplings", "method": {"name": "r²SCAN", "program": "dft", "known_error": "In our tests on 74 crystals, 83 quadrupole couplings of various elements lay typically 10% from the measured ones, and within 25% four times in five, though small ones can be far off."}, "notes": ["The gradients are for atoms at rest. Vzz is the tensor's principal value of largest size. A coupling is the size of eQVzz/h, for the isotope's tabulated quadrupole moment Q (Stone, IAEA, INDC(NDS)-0833, 2021). A site's number counts its element's sites in the structure's order.", "Spin–orbit coupling is left out, which can move the gradients at and beside Hf. In our tests it moved some heavy elements' by next to nothing, and Bi's in Bi₂Se₃ by over half."], "structure": {"cell": {"a": 4.592}, "sites": [["Hf", "1a", 0, 0, 0], ["Hf", "3c", 0, 0.5, 0.5], ["B", "1b", 0.5, 0.5, 0.5], ["N", "3d", 0.5, 0, 0]], "relaxed_in": "r²SCAN", "starting_structure": "a calculated one, made by putting other elements into a structure from the Materials Project or the Crystallography Open Database and relaxing it with the learned potential PET-OMat"}, "values": {"sites": {"Hf1": {"Vzz_1e21_V_per_m2": 0.0}, "Hf2": {"Vzz_1e21_V_per_m2": -26.3, "asymmetry": 0.0, "isotope": "177Hf", "quadrupole_coupling_size_MHz": 2142, "highest_NQR_line_MHz": 459}, "B": {"Vzz_1e21_V_per_m2": 0.0}, "N": {"Vzz_1e21_V_per_m2": 0.79, "asymmetry": 0.0, "Vzz_axis": "along ⟨100⟩ (towards a neighbouring Hf)", "isotope": "14N", "quadrupole_coupling_size_MHz": 0.391, "highest_NQR_line_MHz": 0.293}}}, "ground_state": {"method": "r²SCAN", "program": "dft", "energy_above_hull_meV_per_atom": 0, "magnetic_order": "none"}, "notes_on_the_results": {"notes": ["Among the atoms of N, Vzz lies along 3 different directions.", "By Löwdin's projections, N's p orbital along the axis of Vzz holds 1.40 electrons, and the two across it 1.42 each on average. These counts move charge from anions to cations, so they compare only between sites with like neighbours, and to about 0.03 electron. In our tests an imbalance of under 0.2 electron followed the gradient poorly.", "At Hf2, a coarser mesh of k-points may change the gradient by up to a quarter, or by 0.04 × 10²¹ V/m² where it is small."]}, "run_times": {"this_property": ["r²SCAN single point with electric field gradients, 2 runs (8 atoms): 16 s (2,048 k-points) and 27 s (4,394 k-points) on 4 vCPUs (AMD EPYC).", "r²SCAN single point (8 atoms, 11×11×11 k-mesh): 13 s on 4 vCPUs (AMD EPYC).", "Together these used 3.7 vCPU-minutes."]}}